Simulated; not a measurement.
{"step": "COOH* → CO* + OH*", "face": "hexagonal MoSi₂(10-11)", "about": "Part of a network of reactions for the thermal atomic layer deposition of MoSi2 on itself. The slab was cut from the crystal at rev-vdW-DF2's lattice (a = 4.612, c = 6.600 Å), and is 6.8 Å thick, with its lowest 45% of atoms held and Si outermost. In rev-vdW-DF2 it had the lowest surface energy, by only 0.7%, of 24 endings of 6 low-index faces that aren't polar, each in its smallest cell, at chemical potentials midway between those of the film's equilibria with its two neighbouring solids. In rev-vdW-DF2's tests of this slab with Cl, CO and an adatom, a finer k-mesh than the energies' moved an energy of adsorption by up to 0.02 eV (1.5%), a wider cell (where the site was the same) by 0.02 eV (1.3%), and more held layers by 0.03 eV (2.0%), where the percentages are of those energies' mean size. The solid MoSi2 of a cycle's reactions is the usual form, against which this one's static energy is +0.028 eV an atom in rev-vdW-DF2. The film is taken to be this form of the crystal, though it may grow in another, or be amorphous.", "method": "Plane-wave PAW DFT in our DFT code. rev-vdW-DF2 made the structures and vibrations, from starts that learned potentials proposed, and r²SCAN+rVV10, optB88-vdW and RPBE are single points on those structures. optB88-vdW is close kin to rev-vdW-DF2, so their agreement shows little, and RPBE has no dispersion, so it binds large fragments too weakly. A star marks what is adsorbed. Each fragment is alone in its cell on a clean face, where a film that grows is crowded and rough. Energies are electronic, with no zero-point energy unless they say so. The slab is Mo18Si42, with its lowest 27 atoms held, in a cell of 1.07 nm² by 22.5 Å, with a dipole correction. Its k-mesh is 2×2 shifted for structures and 3×3 for energies, which are extrapolated from a Gaussian smearing of 0.2 eV. Each energy had a search for lower electronic states. rev-vdW-DF2's also tested for a magnet, and the other methods have spin only where it found one. Wavenumbers are with the slab held still, so by the reduced mass the stretch of a bond to one of its atoms is too low, by up to about half where that atom is much the lighter. Reactants and products are each at their lowest found, and apart, from runs that aren't among those timed here. Atoms count as bonded within 1.22 times the sum of their covalent radii plus 0.1 Å, and hollows of different stacking aren't told apart.", "search": "The learned potential PET-MAD began 18 scans and 40 guesses with the bonds half made, and refined the lowest, which it also tried at 24 other places. Another learned potential climbed from 32 copies of the lowest tops. DFT tried 3 of the lowest paths, and a lower one may exist. Moves between sites and conformers are taken to be faster than the step. One calculator jumped between all these structures, which is the likely cause of any warning on its trajectory's energy.", "known_errors": ["Against 15 barriers of small molecules on Ru, Rh, Ir and NiAl, derived from measurements (three are those of functionals that match molecular beams, one of them RPBE), the mean absolute error was 0.41 eV (46% of the mean size) in rev-vdW-DF2, 0.50 (55%) in r²SCAN+rVV10, 0.35 (39%) in optB88-vdW and 0.16 (18%) in RPBE. On average rev-vdW-DF2 put the 7 from the gas 0.56 eV (77%) too low, the 5 splittings on the surface 0.29 eV (31%) too low and the 3 recombinations 0.28 eV (22%) too high. In rev-vdW-DF2, 29 differences between them of over 0.2 eV (0.87 on average) were 58% off, and 86% had the right sign. So rev-vdW-DF2 missed our pass mark (0.2 eV and 25%, with differences under 50% off and 85% right in sign). RPBE met it. Trends between faces are barely tested. No measured case had a halogen, a precursor or a large ligand, or was on Mo or a silicide.", "A random 162 steps were searched again on PET-MAD alone, about three times as hard and from another seed. In rev-vdW-DF2 its top was over 0.1 eV lower (about 14% of a typical barrier) in 24, and that much higher in 11. Only 10 of the lower ones were converged saddles that lead to the products, and those were at most 0.5 eV lower.", "As a test of the program alone, VASP made r²SCAN+rVV10 single points on the same structures for 1099 steps of smaller fragments without spin. Its barriers differed from our DFT code's by a mean 0.004 eV (0.6% of their mean size), and by at most 0.03."], "outcome": "The top is a saddle that was converged on DFT's forces, with a negative curvature along its mode. DFT relaxations from its two sides gave the structures before and after it. Those could stop at 0.05 eV/Å, so either may be a shelf and no true minimum.", "top_above_the_reactants_eV": {"rev-vdW-DF2": 0.9, "r²SCAN+rVV10": 1.01, "optB88-vdW": 0.91, "RPBE": 0.98, "range": "0.11 eV, 12% of their mean size (0.11 eV without RPBE)"}, "reaction_energy_eV": {"rev-vdW-DF2": -0.99, "r²SCAN+rVV10": -0.99, "optB88-vdW": -1.03, "RPBE": -1.05, "range": "0.06 eV, 6% of their mean size (0.04 eV without RPBE)", "signs": "agree"}, "rates": {"about": "By transition-state theory, at kT/h over the highest in free energy of the top and the two sides, with no tunnelling, diffusion or count of equivalent paths. Where two fragments meet, a constant is per site, and is to be multiplied by both coverages. The adsorbate's atoms vibrate harmonically on a rigid slab, with imaginary modes and those under 50 cm⁻¹ raised to that, which understates the entropy of what is loosely bound.", "°C": [200, 300, 400], "forward": {"rev-vdW-DF2_zero_point_change_to_the_top_eV": -0.07, "rev-vdW-DF2_prefactor_over_the_top_at_300_°C_per_s": "7.5e+12", "log10_rate_constant_per_s": {"rev-vdW-DF2": [3.9, 5.6, 6.7], "r²SCAN+rVV10": [2.8, 4.7, 5.9], "optB88-vdW": [3.9, 5.5, 6.7], "RPBE": [3.1, 4.9, 6.1], "range": [1.1, 0.9, 0.8], "range_without_RPBE": [1.1, 0.9, 0.8]}}, "backward": {"rev-vdW-DF2_zero_point_change_to_the_top_eV": -0.01, "rev-vdW-DF2_prefactor_over_the_top_at_300_°C_per_s": "1.4e+12", "log10_rate_constant_per_s": {"rev-vdW-DF2": [-7.9, -4.4, -1.9], "r²SCAN+rVV10": [-9.0, -5.3, -2.7], "optB88-vdW": [-8.4, -4.8, -2.3], "RPBE": [-9.3, -5.6, -2.9], "range": [1.4, 1.2, 1.0], "range_without_RPBE": [1.1, 0.9, 0.8]}}}, "in_rev-vdW-DF2": {"apart": {"COOH*": "O to 1 Si; C to 1 Mo", "CO*": "C to 1 Mo", "OH*": "O to 1 Mo and 1 Si"}, "along_the_path": {"before": {"eV_against_the_top_on_the_structures_mesh": -0.64, "parting_C2–O3_Å": 1.34, "bonded": "O to 1 Mo; C to 1 Si"}, "top": {"eV_against_the_top_on_the_structures_mesh": 0.0, "parting_C2–O3_Å": 1.55, "bonded": "O to 1 Mo; C to 1 Mo and 1 Si; O to 1 Si"}, "after": {"eV_against_the_top_on_the_structures_mesh": -1.66, "parting_C2–O3_Å": 3.39, "bonded": "C to 1 Mo; O to 1 Si"}}, "at_the_top": {"bonds_to_the_slab_Å": {"O1–Mo(s)": [2.43], "C2–Si(s)": [1.92], "C2–Mo(s)": [2.53], "O3–Si(s)": [2.06]}, "own_bonds_Å": {"O1–C2": 1.23, "C2–O3": 1.55, "O3–H4": 0.99}, "bader_charge_e": -1.12, "bader_charges_e": {"O1": -1.13, "C2": 0.53, "O3": -1.1, "H4": 0.57}, "work_function_eV": {"clean": 5.07, "with_it": 4.88}, "d_band_centre_of_the_bonded_atoms_when_clean_eV": -0.1, "largest_move_of_a_slab_atom_Å": 0.69, "wavenumbers_cm-1": "183i 131 187 244 303 359 426 579 700 1100 1532 3415", "structure_Å": "O1 0.00 0.00 1.23; C2 -0.68 -0.91 0.76; O3 -0.18 -2.34 1.05; H4 0.79 -2.28 1.23; Mo(s) 0.25 0.48 -1.14; Si(s) -2.49 -1.07 0.12; Si(s) -0.55 -3.54 -0.58"}}, "notes_on_the_results": {"doubts": ["COOH* moves an atom of the slab by 0.85 Å, so it doesn't simply lie on the face as that was cut."]}, "run_times": ["a search for a fragment's poses with the learned potential PET-MAD (64 atoms): 452 s on 16 vCPUs (AMD EPYC).", "a search for a step's saddles with the learned potential PET-MAD (64 atoms): 422 s on 16 vCPUs (AMD EPYC).", "rev-vdW-DF2 search for a saddle and its ends in our DFT code, with the learned potential PET-MAD choosing the steps, 2 runs (64 atoms): 551 to 1,097 s each on 16 vCPUs (AMD EPYC, Intel Xeon).", "rev-vdW-DF2 relaxation of a slab in our DFT code (60 atoms): 35 s on 16 vCPUs (Intel Xeon).", "rev-vdW-DF2 single point on a slab in our DFT code, with a search for lower electronic states, 3 runs (60 to 64 atoms): 17 to 202 s each on 16 vCPUs (AMD EPYC).", "r²SCAN+rVV10 single point on a slab in our DFT code, with a search for lower electronic states, 2 runs (60 to 64 atoms): 61 to 168 s each on 16 vCPUs (AMD EPYC, Intel Xeon).", "optB88-vdW single point on a slab in our DFT code, with a search for lower electronic states, 2 runs (60 to 64 atoms): 54 to 101 s each on 16 vCPUs (Intel Xeon).", "RPBE single point on a slab in our DFT code, with a search for lower electronic states, 2 runs (60 to 64 atoms): 28 to 34 s each on 16 vCPUs (AMD EPYC, Intel Xeon).", "searches for saddles and their ends with a learned potential, and not DFT (64 atoms): 35 s on one shared H100.", "rev-vdW-DF2 force constants of an adsorbate by finite differences in our DFT code (64 atoms): 231 s on 16 vCPUs (AMD EPYC)."]}